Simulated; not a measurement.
{"formula": "HoWB4", "space_group": "Pbam", "property": "pair of antisites", "of": {"defect": "B and W on each other's sites", "charge": 0}, "method": {"name": "r²SCAN supercell, relaxed in a fixed cell", "program": "our DFT code", "known_error": "It wasn't checked against measurement; in our tests larger cells changed it by up to 0.52 eV, and may change it by more where the two atoms aren't neighbours or leave their sites."}, "notes": ["Two nearby atoms of unlike elements, from among B, Ho and W, were exchanged in a supercell of 96 atoms that repeats every 9.4 Å, and all atoms were relaxed in the fixed cell.", "Only the neutral defect was calculated, though in a crystal with a gap a charged one may cost less.", "An element's sites are numbered in the order in which the structure lists them.", "The values leave out spin–orbit coupling.", "The remaining notes are on the crystal's structure and ground state.", "Ho is calculated as trivalent, with its 4f electrons held in the core, so their moment and levels are left out. Its PAW file is pslibrary's, regenerated with an added f projector that was set by agreement with VASP.", "In an intermetallic compound, boride, carbide or silicide of a transition metal, the gap in r²SCAN can be too wide as well as too narrow.", "The ground state's values with spin–orbit coupling are our DFT code's without it, plus the changes that VASP finds in r²SCAN, since our DFT code can't add it with our PAW files that hold 4f electrons in the core."], "structure": {"cell": {"a": 6.009, "b": 11.61, "c": 3.608}, "sites": [["Ho", "4g", 0.1275, 0.1493, 0], ["W", "4g", 0.1303, 0.4159, 0], ["B", "4h", 0.0236, 0.6935, 0.5], ["B", "4h", 0.114, 0.5475, 0.5], ["B", "4h", 0.1335, 0.9681, 0.5], ["B", "4h", 0.213, 0.8136, 0.5]], "relaxed_in": "r²SCAN", "starting_structure": "a calculated one from the Materials Project"}, "values": {"energy_to_exchange_two_nearby_atoms_eV": 6.53}, "ground_state": {"method": "r²SCAN", "program": "our DFT code", "energy_above_hull_meV_per_atom": 0, "magnetic_order_without_4f_moments": "none"}, "notes_on_the_results": {"notes": ["The cheapest pair that stays exchanged is B3–W (3.77 Å), whose exchange takes 6.53 eV.", "The mean distance to the atoms that were nearest to each site goes from 1.80 to 2.44 Å with W on B3's site (3 B) and from 2.38 to 2.37 Å with B on W's site (1 W and 10 B, which end at 1.80 to 3.19 Å). Those atoms are each site's nearest before the swap, and needn't be so afterwards. The distances that shorten by 0.4 Å or more, to under 3.6 Å, are 1 W–W from 3.77 to 2.96 Å, 1 B–W from 3.13 to 2.35 Å, 1 B–W from 3.28 to 2.45 Å, 1 B–W from 3.74 to 2.50 Å, 5 B–B from 2.37 to 1.83 Å, 1 B–B from 2.89 to 1.83 Å and 12 more, which may include new bonds. In all, 2 B and 1 W move by 0.9 to 1.6 Å.", "The crystal's gap in r²SCAN is 0.27 eV, and the swap leaves no level deep in it, and no free electrons or holes.", "A learned potential (PET-OMat) gave DFT its first guesses, and found no other low minimum by pushing the atoms around this pair, leaving aside any in which it goes back. Also relaxed: B1–W (2.39 Å), 0.04 eV higher; Ho–W (3.10 Å), 0.74 eV higher; Ho–W (3.11 Å), 0.77 eV higher; Ho–W (3.08 Å), 0.86 eV higher. B4–W (2.36 Å), B3–W (2.37 Å), B4–Ho (2.80 Å), B2–W (2.36 Å), B2–Ho (2.66 Å), B3–Ho (2.75 Å), B1–Ho (2.81 Å), B1–Ho (2.72 Å), B3–Ho (2.77 Å) and B4–Ho (2.76 Å) don't count, since on relaxing one of the two atoms goes back to its own site. But the exchange of B4–W (2.36 Å) then leaves another defect, with an atom of B 1.6 Å from the nearest B site. That takes only about 6.0 eV, on the relaxation's k-points and with no further check, so the crystal may disorder more easily than its swap suggests. Further pairs were relaxed only with that potential, which puts B4–W (3.82 Å), B3–W (3.74 Å), B2–W (4.89 Å) and 11 more higher, though it can misrank them."]}, "run_times": {"this_property": ["The learned potential PET-OMat, relaxations of a supercell with an antisite pair, 2 runs (96 atoms): 92 s (15 defect positions) and 1.9 min (14 defect positions) on 16 vCPUs.", "Our DFT code, r²SCAN relaxation in a fixed cell, 19 runs (96 atoms, 8 k-points): from 33 s (6 steps) to 4.7 min (20 steps) on 16 vCPUs, summing to 31 min.", "Our DFT code, r²SCAN single point, 30 runs (96 atoms): from 35 s to 3.7 min (both of those: 8 k-points, spin-polarised) on 16 vCPUs, summing to 43 min.", "Our DFT code, r²SCAN single point, 2 runs (24 atoms): 19 s (32 k-points) and 42 s (144 k-points) on 4 vCPUs (Intel Xeon).", "Together these used 21 vCPU-hours.", "Its runs, timed or not, include those on the perfect crystal."]}}